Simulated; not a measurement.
{"formula": "GeSiON2", "space_group": "P2_1", "property": "effective masses", "method": {"name": "r²SCAN without spin–orbit coupling or phonons, as the bare bands' conductivity masses, averaged over each edge's carriers at 300 K", "program": "The DFT code and BoltzTraP2 26.3.1", "known_error": "We have no test on bands as narrow as its holes', whose masses depend strongly on the functional, and whose real carriers often hop as small polarons, while in our tests the electrons' masses of 12 semiconductors were 8% off HSE06's."}, "notes": ["A carrier's mass is the harmonic mean over directions.", "The distance to the next band is the least at one k-point, among the states within 0.1 eV of the edge.", "Coordinates of k are in the reciprocal axes of the conventional cell.", "The remaining notes are on the crystal's structure and ground state.", "The gap in r²SCAN is typically 20 to 30% too narrow, by our tests."], "caution": "Some of these results are doubtful; see the notes after them.", "values": {"electron_mass_mₑ": 0.43, "electron_masses_by_direction_mₑ": {"along b": 0.41, "at 16° from c": 0.43, "at 16° from the normal to the bc plane": 0.45}, "electron_density_of_states_mass_mₑ": 0.42, "effective_density_of_conduction_states_at_300_K_per_cm3": 6.9e+18, "conduction_bottom_at": "Γ", "distance_to_the_next_conduction_band_eV": 1.53, "hole_mass_mₑ": 4.0, "hole_masses_by_direction_mₑ": {"along b": 2.6, "along [101]": 3.0, "along [10−1]": 33}, "hole_density_of_states_mass_mₑ": 7.3, "effective_density_of_valence_states_at_300_K_per_cm3": 4.9e+20, "valence_top_at": "near k = (0.33, 0, −0.33)", "distance_to_the_next_valence_band_eV": 0.11}, "structure": {"cell": {"a": 5.355, "b": 4.981, "c": 5.374, "beta": 116.65}, "sites": [["Ge", "2a", 0.0245, 0, 0.177], ["Si", "2a", 0.3326, 0.4985, 0.4774], ["O", "2a", 0.2353, 0.4326, 0.7171], ["N", "2a", 0.0929, 0.3566, 0.1696], ["N", "2a", 0.3498, 0.8371, 0.4203]], "relaxed_in": "r²SCAN", "starting_structure": "a calculated one from the Materials Project"}, "ground_state": {"method": "r²SCAN", "program": "dft", "energy_above_hull_meV_per_atom": 50, "magnetic_order": "none"}, "notes_on_the_results": {"notes": ["HSE06 puts the valence top at zone-boundary point k = (0.5, 0, −0.5), so the holes' masses may differ from these."]}, "run_times": {"this_property": ["r²SCAN single point with band energies, 2 runs (10 atoms, 72 k-points): 7 s (bands at 1 k-point) and 22 s (bands at 130 k-points) on 4 vCPUs (AMD EPYC).", "r²SCAN single point with band energies, 4 runs (10 atoms, 72 k-points): from 9 s to 16 s (both of those: bands at 320 k-points) on 16 vCPUs (AMD EPYC), summing to 50 s.", "BoltzTraP2, band interpolation and Boltzmann transport (10 atoms, 3 bands, 642 irreducible k-points): 10 s on 4 vCPUs (AMD EPYC).", "Together these used 16 vCPU-minutes."]}}